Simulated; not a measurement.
{"formula": "KNa3Ag2As2", "space_group": "Pm", "property": "effective masses", "method": {"name": "r²SCAN without spin–orbit coupling or phonons, as the bare bands' conductivity masses, averaged over each edge's carriers at 300 K", "program": "The DFT code and BoltzTraP2 26.3.1", "known_error": "In our tests against HSE06 with spin–orbit coupling, r²SCAN's mean masses were 8% off for the electrons of 12 semiconductors and 13% off for the holes of nine, which were mostly too light."}, "notes": ["A carrier's mass is the harmonic mean over directions.", "The distance to the next band is the least at one k-point, among the states within 0.1 eV of the edge.", "Coordinates of k are in the reciprocal axes of the conventional cell."], "values": {"electron_mass_mₑ": 0.29, "electron_masses_by_direction_mₑ": {"along b": 0.17, "at 13° from [101]": 0.36, "at 16° from [10−1]": 0.57}, "electron_density_of_states_mass_mₑ": 0.31, "effective_density_of_conduction_states_at_300_K_per_cm3": 4.4e+18, "conduction_bottom_at": "Γ", "distance_to_the_next_conduction_band_eV": 0.42, "hole_mass_mₑ": 0.9, "hole_masses_by_direction_mₑ": {"along b": 0.51, "at 11° from c": 1.1, "at 11° from the normal to the bc plane": 2.0}, "hole_density_of_states_mass_mₑ": 1.5, "effective_density_of_valence_states_at_300_K_per_cm3": 4.6e+19, "valence_top_at": "zone-boundary point k = (0.5, 0, −0.5)", "distance_to_the_next_valence_band_eV": 0.07}, "structure": {"cell": {"a": 5.791, "b": 5.686, "c": 6.108, "beta": 101.01}, "sites": [["K", "1a", 0, 0, 0], ["Na", "1a", 0.3572, 0, 0.6547], ["Na", "1b", 0.0787, 0.5, 0.3675], ["Na", "1b", 0.7156, 0.5, 0.6979], ["Ag", "2c", 0.541, 0.2517, 0.1829], ["As", "1a", 0.8035, 0, 0.4715], ["As", "1b", 0.273, 0.5, 0.8945]], "relaxed_in": "r²SCAN", "starting_structure": "a calculated one from the Open Quantum Materials Database"}, "ground_state": {"method": "r²SCAN", "program": "dft", "energy_above_hull_meV_per_atom": 24, "magnetic_order": "none"}, "notes_on_the_results": {"notes": ["The remaining notes are on the crystal's structure and ground state.", "At its size, the gap in r²SCAN is typically 20 to 40% too narrow, by our tests, and can be under half the real one."]}, "run_times": {"this_property": ["r²SCAN single point with band energies (8 atoms, 120 k-points, bands at 87 k-points): 41 s on 4 vCPUs (Intel Xeon).", "r²SCAN single point with band energies, 4 runs (8 atoms, 120 k-points): from 16 s (bands at 320 k-points) to 37 s (bands at 286 k-points) on 16 vCPUs (Intel Xeon), summing to 1.7 min.", "BoltzTraP2, band interpolation and Boltzmann transport (8 atoms, 4 bands, 594 irreducible k-points): 10 s on 4 vCPUs (Intel Xeon).", "Together these used 31 vCPU-minutes."]}}